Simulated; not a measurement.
{"title": "Electromigration barriers: the Rh vacancy on Rh(100)", "crystal": {"formula": "Rh", "structure": "fcc", "space group": "Fm-3m (225)", "r²SCAN conventional cell's edges in Å, and its angles": [3.801, 3.801, 3.801, 90.0, 90.0, 90.0]}, "face": "An ideal cut, bare and relaxed, with no search for a reconstruction.", "method": "Plane-wave PAW DFT, in a periodic slab of 80 atoms, 7.5 Å thick, with its lowest layers held, about 15 Å of vacuum and a dipole correction, at the perfect crystal's lattice at 0 K, with no spin–orbit coupling or zero-point energy. The learned potential PET-MAD proposed the starting structures, and gives none of the values. Structures and vibrations are r²SCAN's, without spin, with 0.25 eV of Gaussian smearing and k-points about 0.21 Å⁻¹ apart. Energies are single points on an interpolated mesh that is twice as fine, extrapolated from 0.15 eV of smearing to none, each with a search for lower electronic and magnetic states at 0.29 Å⁻¹. PBEsol and RPBE take those structures, scaled to their own volumes of the crystal. The smooth cutoff's middle is 450 eV in r²SCAN and 360 eV in the others.", "lab_check": "This method missed its lab check. The main method differed from 11 measured barriers of a metal's own adatom, on faces of Al, Cu, Ir, Rh and W, by 22% on average (9 too high), and gave no value for 1 more. Our limit for passing is 20%. Vacancies, formation energies and compounds' faces are unchecked.", "our_tests": "In r²SCAN, on pure metals, larger slabs moved 47 defects' easiest barriers on average by 5% of their mean size (0.29 eV at most, and 8 by over 10%), their formation energies by 10% (0.22 eV, and 22), and 39 activation energies by 4% (0.28 eV, and 7). Denser k-points moved barriers and activation energies by under 1% on average, and δD's prefactor by up to twofold. Compounds' faces weren't tested so. A search can miss a lower form or route. ", "about": "As this defect travels it carries 1 Rh atom the other way. A migration barrier is the highest saddle of the lowest route found on which the defect advances without end, over the lowest form that has the same atoms, which needn't lie on that route. How much it carries depends on its number too, so the activation energy adds its formation energy, with atoms taken from or given to the bulk. δD is its number per area in equilibrium, with its vibrations' entropy, times its diffusion coefficient and an atom's volume, on a terrace with no steps or thermal expansion. Neither δD nor the activation energy is given where it forms for under 0.15 eV in this slab, since a face with so cheap a defect wouldn't stay as it was cut. Rates are from classical harmonic transition-state theory, with the forms in equilibrium with each other, and are poor for barriers under about 0.15 eV. All methods use r²SCAN's vibrations of all the free atoms, in which any mode under 0.8 THz counts as that, but for a saddle's unstable one. Diffusion is that of a walk on the listed hops. A hop with no prefactor of its own takes that of r²SCAN's limiting one, and a form with no vibrations of its own takes the entropy of r²SCAN's lowest. The walk's count of parallel paths can be threefold off. The temperatures stand for a working chip, an accelerated test and the hottest step in making its wiring, at zero pressure. The current's force isn't calculated here. Lengths are in Å, volumes in Å³, charges in e and moments in μB. Bader charges are rough, and are left out where the program found their basins unstable.", "search": {"about": "The potential tried hops of near atoms into an empty site, and of two in a chain where one alone fell back. The defect had to stay within about 5 Å across, with at most three further misplaced atoms or empty sites, and no deeper than 1.6 Å. It sought no saddle over 7 eV. r²SCAN screened the likely hops by single points, and refined the lowest routes by climbing-image elastic bands.", "on the potential": {"forms": 1, "elastic bands": 4}, "in r²SCAN": {"single points": 2, "relaxations": 1, "elastic bands": 1}}, "formation energy of its lowest form, eV": {"r²SCAN": 0.62, "PBEsol": 0.76, "RPBE": 0.56, "spread": "0.20 eV, or 31% of their mean size"}, "supercell": [[10.7498, 0.0, 0.0], [0.0, 10.7498, 0.0], [0.0, 0.0, 23.0]], "top layers of the clean face, in r²SCAN": {"Rh": {"mean Bader charge": -0.04}}, "forms, with energies over each method's lowest": [{"form": 1, "energy, eV": {"r²SCAN": 0.0, "PBEsol": 0.0, "RPBE": 0.0}, "in r²SCAN": {"parts": [{"part": "Rh vacancy", "site's depth under the top": 0.0, "neighbours": {"Rh": "4 at 2.58, 4 at 2.73"}, "neighbours in the perfect cell": {"Rh": "4 at 2.63, 4 at 2.69"}}], "structure": {"elements, in order": "Rh79", "positions": [[0.0, 0.0, 6.5], [1.3437, 1.3437, 8.4003], [0.0, 2.6874, 6.5], [1.3437, 4.0312, 8.4003], [0.0, 5.3749, 6.5], [1.3437, 6.7186, 8.4003], [0.0, 8.0623, 6.5], [1.3437, 9.4061, 8.4003], [2.6874, 0.0, 6.5], [4.0312, 1.3437, 8.4003], [2.6874, 2.6874, 6.5], [4.0312, 4.0312, 8.4003], [2.6874, 5.3749, 6.5], [4.0312, 6.7186, 8.4003], [2.6874, 8.0623, 6.5], [4.0312, 9.4061, 8.4003], [5.3749, 0.0, 6.5], [6.7186, 1.3437, 8.4003], [5.3749, 2.6874, 6.5], [6.7186, 4.0312, 8.4003], [5.3749, 5.3749, 6.5], [6.7186, 6.7186, 8.4003], [5.3749, 8.0623, 6.5], [6.7186, 9.4061, 8.4003], [8.0623, 0.0, 6.5], [9.4061, 1.3437, 8.4003], [8.0623, 2.6874, 6.5], [9.4061, 4.0312, 8.4003], [8.0623, 5.3749, 6.5], [9.4061, 6.7186, 8.4003], [8.0623, 8.0623, 6.5], [9.4061, 9.4061, 8.4003], [0.0, 0.0, 10.3185], [1.3191, 1.3192, 12.2482], [0.0, 2.6793, 10.3025], [1.3475, 4.0218, 12.2], [-0.0001, 2.7312, 14.0158], [0.0, 5.3749, 10.2992], [1.3475, 6.728, 12.1999], [0.0, 5.3749, 14.0156], [0.0, 8.0705, 10.3025], [1.3192, 9.4306, 12.2481], [0.0, 8.0186, 14.0158], [2.6793, 0.0, 10.3025], [4.0218, 1.3476, 12.2001], [2.7312, -0.0002, 14.0158], [2.6887, 2.6887, 10.29], [4.0338, 4.0338, 12.2064], [2.6824, 2.6825, 14.0165], [2.6822, 5.3748, 10.2969], [4.0338, 6.7159, 12.2063], [2.6853, 5.3749, 14.0188], [2.6887, 8.0611, 10.29], [4.0218, 9.4021, 12.2], [2.6824, 8.0671, 14.0164], [5.3749, 0.0, 10.2992], [6.728, 1.3476, 12.2], [5.375, -0.0001, 14.0156], [5.3748, 2.6823, 10.2969], [6.7159, 4.0338, 12.2064], [5.3749, 2.6853, 14.0188], [5.3749, 5.3749, 10.2944], [6.7159, 6.7159, 12.2063], [5.3748, 5.3749, 14.0218], [5.3749, 8.0675, 10.2969], [6.728, 9.4022, 12.2], [5.3749, 8.0644, 14.0188], [8.0705, 0.0, 10.3025], [9.4306, 1.3192, 12.2481], [8.0186, -0.0001, 14.0159], [8.0611, 2.6887, 10.29], [9.4021, 4.0218, 12.2], [8.0672, 2.6825, 14.0165], [8.0675, 5.3749, 10.2969], [9.4022, 6.728, 12.1999], [8.0644, 5.375, 14.0188], [8.0611, 8.0611, 10.29], [9.4307, 9.4306, 12.248], [8.0673, 8.0673, 14.0164]]}}}], "hops, with energies likewise": [{"hop": 1, "from form": 1, "to form": 1, "moves": ["Rh goes 2.77 Å, from Rh's site to Rh's site"], "saddle, eV": {"r²SCAN": 1.04, "PBEsol": 1.17, "RPBE": 0.99}, "r²SCAN Vineyard prefactor from form 1, THz": 92.0}], "directions": {"in any direction": {"the hops in one period of r²SCAN's route, each in some orientation and sense": [1], "limiting hop": {"r²SCAN": 1, "PBEsol": 1, "RPBE": 1}, "migration barrier, eV": {"r²SCAN": 1.04, "PBEsol": 1.17, "RPBE": 0.99, "spread": "0.18 eV, or 17% of their mean size"}, "activation energy, with its formation, eV": {"r²SCAN": 1.66, "PBEsol": 1.93, "RPBE": 1.55, "spread": "0.38 eV, or 22% of their mean size"}, "rates": {"r²SCAN unstable mode, i THz": 1.8, "r²SCAN Vineyard prefactor from form 1, in the fixed cell, THz": 92.0, "log10 of the passages over one such saddle each way, per second, over the number of defects in the lowest form": {"100 °C": {"r²SCAN": -0.1, "PBEsol": -1.8, "RPBE": 0.6, "spread": 2.4}, "300 °C": {"r²SCAN": 4.8, "PBEsol": 3.7, "RPBE": 5.2, "spread": 1.5}, "400 °C": {"r²SCAN": 6.2, "PBEsol": 5.2, "RPBE": 6.5, "spread": 1.3}}}, "log10 of the defect's own diffusion coefficient at 300 °C, in cm²/s": {"r²SCAN": -10.3, "PBEsol": -11.5, "RPBE": -9.9}, "log10 of δD, in cm³/s": {"100 °C": {"r²SCAN": -31.2, "PBEsol": -34.8, "RPBE": -29.7, "spread": 5.1}, "300 °C": {"r²SCAN": -23.3, "PBEsol": -25.7, "RPBE": -22.4, "spread": 3.3}, "400 °C": {"r²SCAN": -21.2, "PBEsol": -23.2, "RPBE": -20.3, "spread": 2.9}}, "limiting saddle, in r²SCAN": {"moving atoms": [{"element": "Rh", "off the straight line": 0.25, "neighbours": {"Rh": "2 at 2.49, 4 at 2.93"}, "Bader charge": 0.01, "moment": 0.77}], "structure": {"elements, in order": "Rh79", "positions": [[0.0, 0.0, 6.5], [1.3437, 1.3437, 8.4003], [0.0, 2.6874, 6.5], [1.3437, 4.0312, 8.4003], [0.0, 5.3749, 6.5], [1.3437, 6.7186, 8.4003], [0.0, 8.0623, 6.5], [1.3437, 9.4061, 8.4003], [2.6874, 0.0, 6.5], [4.0312, 1.3437, 8.4003], [2.6874, 2.6874, 6.5], [4.0312, 4.0312, 8.4003], [2.6874, 5.3749, 6.5], [4.0312, 6.7186, 8.4003], [2.6874, 8.0623, 6.5], [4.0312, 9.4061, 8.4003], [5.3749, 0.0, 6.5], [6.7186, 1.3437, 8.4003], [5.3749, 2.6874, 6.5], [6.7186, 4.0312, 8.4003], [5.3749, 5.3749, 6.5], [6.7186, 6.7186, 8.4003], [5.3749, 8.0623, 6.5], [6.7186, 9.4061, 8.4003], [8.0623, 0.0, 6.5], [9.4061, 1.3437, 8.4003], [8.0623, 2.6874, 6.5], [9.4061, 4.0312, 8.4003], [8.0623, 5.3749, 6.5], [9.4061, 6.7186, 8.4003], [8.0623, 8.0623, 6.5], [9.4061, 9.4061, 8.4003], [0.0145, 0.0, 10.2921], [1.3311, 1.3216, 12.2193], [0.0032, 2.69, 10.2945], [1.3399, 4.0216, 12.2221], [-0.0288, 2.6044, 14.0159], [-0.0036, 5.3749, 10.3082], [1.3398, 6.7282, 12.2221], [-0.0067, 5.375, 14.0232], [0.0033, 8.0597, 10.2944], [1.3312, 9.4282, 12.2192], [-0.0288, 8.1458, 14.0158], [2.6888, 0.0, 10.2988], [4.0312, 1.3447, 12.2094], [2.686, 0.0, 14.0114], [2.6872, 2.6882, 10.295], [4.0312, 4.0327, 12.2147], [2.6716, 2.6689, 14.016], [2.6831, 5.3749, 10.3009], [4.0312, 6.7172, 12.2147], [2.681, 5.3749, 14.0243], [2.6872, 8.0615, 10.2949], [4.0312, 9.4051, 12.2094], [2.6716, 8.081, 14.016], [5.3735, 0.0, 10.2988], [6.7312, 1.3216, 12.2193], [5.3763, 0.0001, 14.0114], [5.3751, 2.6883, 10.295], [6.7225, 4.0216, 12.2222], [5.3907, 2.6689, 14.016], [5.3793, 5.3749, 10.3009], [6.7225, 6.7282, 12.2222], [5.3814, 5.3749, 14.0243], [5.3751, 8.0615, 10.2949], [6.7311, 9.4282, 12.2192], [5.3908, 8.081, 14.016], [8.0479, 0.0, 10.2921], [9.406, 1.3295, 12.1645], [9.4063, -0.0017, 14.2656], [8.0591, 2.69, 10.2945], [9.4061, 4.0188, 12.2221], [8.0911, 2.6044, 14.0159], [8.0659, 5.3749, 10.3082], [9.4061, 6.7309, 12.222], [8.0691, 5.375, 14.0232], [8.059, 8.0597, 10.2944], [9.4061, 9.4199, 12.1636], [8.0912, 8.1458, 14.0158]]}}}}, "repeated in a wider and thicker slab of 175 sites, with no vibrations": {"formation energy, eV": {"r²SCAN": 0.68, "PBEsol": 0.83, "RPBE": 0.62}, "migration barrier, eV": {"in any direction": {"r²SCAN": 0.96, "PBEsol": 1.08, "RPBE": 0.91}}, "notes": ["Some of its structures, but not all, have moments on the slab's held underside, and their magnetism lowers them by up to 0.02 eV in r²SCAN. So that much of its energies' differences may not be the defect's own.", "The search found other magnetic states, lower by up to 0.02 eV in r²SCAN. Their energies are used, but their structures weren't relaxed again. r²SCAN tends to overstate metals' magnetism."]}, "for reference, copper's vacancy on (111), calculated alike": {"migration barrier, eV": {"r²SCAN": 0.74, "PBEsol": 0.75, "RPBE": 0.63}, "activation energy, with its formation, eV": {"r²SCAN": 1.61, "PBEsol": 1.68, "RPBE": 1.35}}, "doubts": ["Some of these results are doubtful; see the notes after them."], "notes_on_the_results": {"doubts": ["Some of its structures, but not all, have moments on the slab's held underside, and their magnetism lowers them by up to 0.03 eV in r²SCAN. So that much of its energies' differences may not be the defect's own.", "The search found other magnetic states, lower by up to 0.03 eV in r²SCAN. Their energies are used, but their structures weren't relaxed again. r²SCAN tends to overstate metals' magnetism."]}, "run_times": ["r²SCAN relaxation of the crystal, and its stresses in each functional, in the DFT code (1 atoms): 19 s on 16 vCPUs (AMD EPYC).", "r²SCAN relaxation of the clean face in the DFT code, 2 runs (5 to 7 atoms): 5 to 7 s each on 16 vCPUs (AMD EPYC).", "r²SCAN relaxation, 2 runs (80 to 175 atoms): 8 s each on one H200.", "r²SCAN single point, with a search for lower electronic states, in the DFT code, 6 runs (79 to 175 atoms): 35 to 139 s each on one H200.", "PBEsol single point, with a search for lower electronic states, in the DFT code, 6 runs (79 to 175 atoms): 14 to 29 s each on one H200.", "RPBE single point, with a search for lower electronic states, in the DFT code, 6 runs (79 to 175 atoms): 17 to 31 s each on one H200.", "r²SCAN vibrations in the DFT code, 3 runs (79 to 80 atoms): 14 to 137 s each on one H200.", "search for forms and paths on a learned potential, 2 runs (79 to 174 atoms): 99 to 280 s each on 16 vCPUs (AMD EPYC).", "r²SCAN single points on proposed structures in the DFT code, 2 runs (79 to 174 atoms): 82 to 202 s each on 16 vCPUs (AMD EPYC).", "r²SCAN relaxation, 2 runs (79 to 174 atoms): 63 to 254 s each on 16 vCPUs (AMD EPYC).", "r²SCAN climbing-image elastic band in the DFT code (79 atoms): 903 s on 16 vCPUs (AMD EPYC).", "r²SCAN climbing-image elastic band in the DFT code (174 atoms): 46 s on one H200."]}